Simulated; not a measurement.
{"formula": "LaYGaAl", "space_group": "Amm2", "property": "plasma frequency and Fermi velocity", "method": {"name": "r²SCAN", "program": "The DFT code and BoltzTraP2 26.3.1", "known_error": "In our tests on 28 metals, its plasma frequencies missed the measured ones by 13% in the median and were mostly too high, most of all in the magnets Fe and FeSn, at 1.7 and 2.6 times the measured."}, "notes": ["BoltzTraP2 interpolated the bands from 288 irreducible k-points. The sums over the Fermi surface are at 300 K, without spin–orbit coupling. The plasma frequency is Drude's, unscreened. All electrons are taken to have one mean free path λ, which isn't calculated. Correlations that make electrons heavier are left out.", "These are the figures of the magnetic order that is given, and can change much with that order."], "caution": "The crystal's structure or ground state is in some doubt; see the notes after the results.", "structure": {"cell": {"a": 4.211, "b": 4.508, "c": 11.361}, "sites": [["La", "2a", 0, 0, 0], ["Y", "2b", 0.5, 0, 0.2766], ["Ga", "2b", 0.5, 0, 0.5751], ["Al", "2a", 0, 0, 0.7116]], "relaxed_in": "r²SCAN", "starting_structure": "a calculated one from the Alexandria database"}, "values": {"plasma_frequency_eV": 2.26, "rms_fermi_velocity_1e5_m_per_s": 2.87, "resistivity_times_mean_free_path_1e-16_ohm_m2": 29.7, "lowest_plasma_frequency_eV": 1.97, "highest_plasma_frequency_eV": 2.66, "resistivity_times_mean_free_path_along_best_axis_1e-16_ohm_m2": 24.0, "resistivity_times_mean_free_path_along_worst_axis_1e-16_ohm_m2": 34.6, "spin_polarisation_of_current_percent": 1}, "ground_state": {"method": "r²SCAN", "program": "dft", "energy_above_hull_meV_per_atom": 41, "magnetic_order": "ferromagnetic", "kind_of_order_is_decided_in_this_method": false}, "notes_on_the_results": {"notes": ["The plasma frequency is 2.66 eV along a, 2.08 along c and 1.97 along b, with a root mean square of 2.26.", "The resistivity times λ is 24.0 × 10⁻¹⁶ Ω m² along a, 32.9 along c and 34.6 along b, with a harmonic mean of 29.7.", "The mean plasma frequency is 1.61 eV for the majority spin and 1.59 eV for the minority spin, which add in squares. In these sums the two spins have 0.33 and 0.30 states per eV and atom, with root-mean-square velocities of 2.82 and 2.92 × 10⁵ m/s. With one relaxation time, the current's spin polarisation is 1%, in favour of the majority spin.", "The remaining notes are on the crystal's structure and ground state.", "The magnetic order is undecided, since the lowest states are too close to rank with confidence. DFT often gives a metal weak moments that the real one lacks, so this one's may not be real."]}, "run_times": {"this_property": ["r²SCAN single point with band energies, 3 runs (4 atoms, 1,944 k-points, spin-polarised): from 54 s (bands at 320 k-points) to 73 s (bands at 288 k-points) on 16 vCPUs (Intel Xeon), summing to 3.1 min.", "BoltzTraP2, band interpolation and Boltzmann transport, 2 runs (4 atoms, 9 bands): 4 s (126 irreducible k-points) and 5 s (288 irreducible k-points) on 4 vCPUs (AMD EPYC).", "Together these used 50 vCPU-minutes."]}}